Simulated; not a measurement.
{"formula": "CaLa2B10O19", "space_group": "C2", "property": "Seebeck coefficient against doping and temperature", "of": {"carriers": "electrons"}, "method": {"name": "Boltzmann equation at a constant relaxation time, on r²SCAN's bands with spin–orbit coupling", "program": "The DFT code and BoltzTraP2 26.3.1", "known_error": "In our only tests with gaps over 1 eV in r²SCAN, on three oxides and TiCoSb, whose gaps reach 2.2 eV, it fell short of all 14 measured coefficients, typically by a third. Our checks add no k-points between the lines that a note describes, so a value can occasionally be off by several times what they show, above all where many bands cross near an edge, as in a supercell."}, "notes": ["Each mass is that of one parabolic band with as many electrons and the same conductivity or Seebeck coefficient.", "The values without an axis are for grains of all orientations side by side. In so low a symmetry the axes are the conductivity's principal ones, which are found anew at each doping and temperature.", "While one sign of carrier conducts, the coefficient depends on how the relaxation time changes with energy, and not on its length. The second set of values has scattering in proportion to the density of states, which in doped crystals missed measurements by more, nearly always falling short, and sometimes had the wrong sign.", "Doping only moves the Fermi level in the static crystal's bands, which is crude at 10²¹ per cm³. Phonon drag and polarons are left out, and whether the crystal can be so doped or so heated isn't calculated.", "The remaining notes are on the crystal's structure and ground state.", "The gap in r²SCAN is typically 20 to 30% too narrow, by our tests."], "caution": "Some of these results are doubtful; see the notes after them.", "structure": {"cell": {"a": 11.046, "b": 6.572, "c": 9.118, "beta": 91.44}, "sites": [["Ca", "2a", 0, -0.0035, 0], ["La", "4c", 0.1625, 0.184, 0.6417], ["B", "4c", 0.0384, 0.5083, 0.3383], ["B", "4c", 0.0663, 0.877, 0.3735], ["B", "4c", 0.1151, 0.7452, 0.7706], ["B", "4c", 0.1726, 0.1973, 0.2916], ["B", "4c", 0.2325, 0.2059, 0.0285], ["O", "2b", 0, 0.9503, 0.5], ["O", "4c", 0.0164, 0.8937, 0.7539], ["O", "4c", 0.0708, 0.3088, 0.366], ["O", "4c", 0.0728, 0.5389, 0.7231], ["O", "4c", 0.1104, 0.6629, 0.3872], ["O", "4c", 0.1451, 0.1838, 0.1354], ["O", "4c", 0.1488, 0.7398, 0.9273], ["O", "4c", 0.1772, 0.997, 0.363], ["O", "4c", 0.1943, 0.1853, 0.8886], ["O", "4c", 0.2164, 0.8092, 0.6809]], "relaxed_in": "r²SCAN", "starting_structure": "a measured one from the Crystallography Open Database"}, "values": {"net_doping_per_cm3": [1e+18, 1e+19, 1e+20, 1e+21], "seebeck_coefficient_microvolt_per_K": {"300 K": [-850, -651, -452, -253], "600 K": [-900, -702, -503, -304], "900 K": [-920, -722, -524, -324]}, "seebeck_coefficient_with_scattering_by_density_of_states_microvolt_per_K": {"300 K": [-861, -662, -464, -266], "600 K": [-918, -719, -521, -322], "900 K": [-933, -735, -536, -337]}, "seebeck_coefficient_by_axis_microvolt_per_K": {"best conducting": {"300 K": [-847, -648, -450, -249], "600 K": [-909, -711, -512, -314], "900 K": [-925, -726, -528, -328]}, "second": {"300 K": [-854, -655, -457, -259], "600 K": [-889, -691, -492, -293], "900 K": [-913, -715, -516, -317]}, "third": {"300 K": [-830, -631, -433, -236], "600 K": [-924, -725, -527, -331], "900 K": [-957, -759, -560, -362]}}, "conductivity_over_relaxation_time_1e18_per_ohm_m_s": {"300 K": [4.5e-05, 0.00045, 0.0045, 0.042], "600 K": [2.8e-05, 0.00028, 0.0028, 0.027], "900 K": [2.1e-05, 0.00021, 0.0021, 0.02]}, "conductivity_over_relaxation_time_by_axis_1e18_per_ohm_m_s": {"best conducting": {"300 K": [6.8e-05, 0.00068, 0.0068, 0.064], "600 K": [4.2e-05, 0.00042, 0.0042, 0.041], "900 K": [3.2e-05, 0.00032, 0.0032, 0.032]}, "second": {"300 K": [6.4e-05, 0.00064, 0.0063, 0.06], "600 K": [3.9e-05, 0.00039, 0.0039, 0.037], "900 K": [2.8e-05, 0.00028, 0.0028, 0.027]}, "third": {"300 K": [3.6e-06, 3.6e-05, 0.00036, 0.0033], "600 K": [2.3e-06, 2.3e-05, 0.00023, 0.0022], "900 K": [2e-06, 2e-05, 0.0002, 0.002]}}, "fermi_level_above_the_conduction_band_bottom_eV": {"300 K": [-0.23, -0.17, -0.11, -0.05], "600 K": [-0.49, -0.37, -0.25, -0.12], "900 K": [-0.75, -0.57, -0.39, -0.21]}, "conductivity_mass_in_electron_masses": {"300 K": [620, 630, 630, 660], "600 K": [1000, 1000, 1000, 1100], "900 K": [1400, 1400, 1400, 1400]}, "seebeck_mass_in_electron_masses": {"300 K": [16, 16, 16, 15], "600 K": [12, 12, 12, 11], "900 K": [9.1, 9.1, 9.1, 8.9]}, "highest_power_factor_over_relaxation_time_1e10_W_per_m_K2_s": {"300 K": 0.27, "600 K": 0.25, "900 K": 0.21}, "doping_at_that_power_factor_per_cm3": {"300 K": 1e+21, "600 K": 1e+21, "900 K": 1e+21}, "seebeck_coefficient_at_that_power_factor_microvolt_per_K": {"300 K": -253, "600 K": -304, "900 K": -324}, "gap_of_these_bands_eV": 5.31}, "ground_state": {"method": "r²SCAN", "program": "dft", "energy_above_hull_meV_per_atom": 0, "magnetic_order": "none"}, "notes_on_the_results": {"notes": ["The electrons are so heavy that they may hop rather than move in bands, which the calculation assumes.", "The bands have a gap of 5.31 eV, against a gap of 5.37 eV without spin–orbit coupling. r²SCAN puts empty f bands too low and filled ones too high, so these results would be unreliable if the narrow f bands of La lay near a band edge, which this calculation doesn't tell.", "Within 0.3 eV of their bottom, the conduction bands have minima at the zone-boundary point k = (1, 0, 0) (one valley), at the zone-boundary point k = (0.5, 0.5, 0) (one valley, 0.02 eV higher), at the zone-boundary point k = (0, 0, 0.5) (one valley, 0.06 eV higher), at Γ (one valley, 0.09 eV higher) and further off at other points. Here k is in the reciprocal axes of the conventional cell. Valleys with a barrier of under 15 meV between them count as one. Where two bands cross, the interpolation can make the crossing look like a valley.", "The sums count the calculated bands' states within 1.2 eV of the band edges, with BoltzTraP2's limit on the Fermi function's argument (fd._FD_XMAX) set to 60. For the second set, our script finds the mean squared velocity at each energy in bins of 0.005 meV, on up to eight randomly shifted k-meshes.", "BoltzTraP2 interpolated the bands from 271 k-points that symmetry leaves distinct, and misses further points near the edges by about 1 meV. The crystal's lattice planes lie up to 9.1 Å apart, so each k-point near a band edge was put on a line of 16 across the zone, at right angles to those planes. As a check, the sums were repeated with lines of half as many, and with a Fourier series that is smoother from one line to the next, each time with other random shifts. That changes the given tables of Seebeck coefficients and conductivities by 4% or less, with a coefficient's size taken as at least 86 μV/K and at most 500.", "The highest power factor is sought among the dopings of 10¹⁷ to 10²¹ per cm³ that give the coefficient the carriers' own sign, and leave the Fermi level within 0.5 eV of the gap. At 300, 600 and 900 K it is still rising at one of those limits."]}, "run_times": {"this_property": ["r²SCAN+SOC single point with band energies, 4 runs (32 atoms, 36 k-points): from 60 s (bands at 40 k-points) to 4.5 min (bands at 119 k-points) on 16 vCPUs, summing to 8.3 min.", "BoltzTraP2, band interpolation and Boltzmann transport, 3 runs (32 atoms, 56 bands): from 80 s to 1.7 min (both of those: 271 irreducible k-points) on 4 vCPUs (AMD EPYC), summing to 4.5 min.", "BoltzTraP2, band interpolation and search for valleys (32 atoms, 56 bands, 39 irreducible k-points): 3 s on 4 vCPUs (AMD EPYC).", "Together these used 2.5 vCPU-hours."]}}